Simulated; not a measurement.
{"formula": "Sc3MoO6", "space_group": "R-3", "property": "band gap and magnetic moments under pressure", "method": {"name": "r²SCAN+U (U = 2.7 eV on Mo), from cells of slightly less and more volume with the shape and atoms relaxed, at 0 K", "program": "our DFT code", "known_error": "In our tests of r²SCAN on nine mostly stiff crystals without moments, the gap's dE/d ln V was on average 1.0 eV from the measured one and its dE/dP 7 meV per GPa, though a soft crystal's error per GPa can be many times that, and those tests say nothing of a magnet's slopes."}, "notes": ["The remaining notes are on the crystal's structure and ground state.", "The gap in r²SCAN+U may be too narrow, but a U on Mo or W can also open a gap in a crystal that is really a metal.", "r²SCAN+U can choose the wrong magnetic order, or give one to a crystal that really has none.", "In r²SCAN+U, our DFT code puts Mo₂O₃, of which our lists have no measured sample, 0.2 eV per Mo below a mixture of Mo and MoO₂, while VASP, whose U acts on differently defined d orbitals, puts it 0.1 above. So the energy of a reaction in which trivalent Mo changes its valence is unsure by a few tenths of an eV per Mo, which can bear on the energy above the hull."], "caution": "Some of these results are doubtful; see the notes after them.", "structure": {"cell": {"a": 8.915, "c": 10.51}, "sites": [["Sc", "18f", 0.0403, 0.2658, 0.2083], ["Mo", "3a", 0, 0, 0], ["Mo", "3b", 0, 0, 0.5], ["O", "18f", 0.0213, 0.218, 0.4005], ["O", "18f", 0.0272, 0.1875, 0.8674]], "relaxed_in": "r²SCAN+U (U = 2.7 eV on Mo)", "starting_structure": "a calculated one from the Alexandria database"}, "values": {"gap_slope_with_pressure_meV_per_GPa": -4.3, "gap_slope_with_log_volume_eV": 0.8, "least_direct_gap_slope_with_log_volume_eV": 0.7, "log_moment_slope_with_log_volume": 0.13, "hydrostatic_bulk_modulus_GPa": 185}, "ground_state": {"method": "r²SCAN+U", "program": "our DFT code", "energy_above_hull_meV_per_atom": 18, "band_gap_eV": 3.04, "magnetic_order": "antiferromagnetic"}, "notes_on_the_results": {"notes": ["With 2% less and more volume (steps of 0.02 in ln V), and the shape and atoms relaxed, in the same magnetic order, the pressure changes by +3.86 and −3.55 GPa, which is a bulk modulus of 185 GPa. Each 1% of volume changes a by 0.34% and c by 0.33%.", "The r²SCAN+U gap changes by −18 meV when squeezed and by +14 meV when stretched, so dE/d ln V is 0.80 eV and dE/dP is −4.3 meV per GPa.", "The least direct gap changes by −16 meV when squeezed and by +12 meV when stretched, so its dE/d ln V is 0.70 eV and its dE/dP is −3.8 meV per GPa.", "The integral of the spin density's size, which is 0.31 μB per atom, changes by −0.25% when squeezed and by +0.25% when stretched, so d ln m/d ln V is 0.13.", "A slope of under 1 eV in the volume is within the method's error, so even its sign is unsure."]}, "run_times": {"this_property": ["Our DFT code, r²SCAN+U relaxation in a fixed cell, 5 runs (40 atoms, 98 k-points, spin-polarised): from 69 s (1 step) to 4.0 min (6 steps) on 16 vCPUs (AMD EPYC), summing to 12 min.", "Our DFT code, r²SCAN+U single point with band energies, 3 runs (40 atoms, 98 k-points, bands at 30 k-points, spin-polarised): 58 to 91 s each on 16 vCPUs (AMD EPYC), summing to 3.8 min.", "Together these used 4.3 vCPU-hours."]}}